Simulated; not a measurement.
{"property": "XPS core-level shifts at a defect", "host": "In₀.₅Ga₀.₅As, with In and Ga in alternate (001) planes (the real alloy is mostly random)", "formula": "InGaAs2", "space_group": "P-4m2", "defect": "Tc on a site of Ga", "symbol": "Tc_Ga(0)", "charge": 0, "series": ["Core-level shifts of the host's atoms around a guest on a site of Ga in In₀.₅Ga₀.₅As, with In and Ga in alternate (001) planes (the real alloy is mostly random)"], "method": "Every value is calculated by DFT, and not measured, in the plane-wave PAW program VASP 6.6.1. The cell has 216 sites, on a lattice from r²SCAN in our DFT code, with one mean-value k-point, a cutoff of 410 eV, a finer grid for the density than usual and the PAW files As_GW, Ga_GW, In and Tc_pv. The Ga that gets a hole has Ga_d_GW instead, whose d shell is in the valence, both with the hole and without, but not in the relaxation or the table of atoms. The start is the lowest state of this charge in an earlier search of many sites, shapes and spins, in r²SCAN and HSE06. Its relaxation is in the meta-GGA r²SCAN, as a closed shell. That state's bonds, charges and core levels are used to choose at most three atoms, within 5.5 Å of the defect. On that structure, r²SCAN, the screened hybrid HSE06 and the GGA PBEsol give each one's binding energy as the difference of two total energies (ΔSCF), without and with a whole core hole. Its electron leaves the cell, the valence electrons relax, and the atoms and the other core electrons are held. The hole has no spin, and there is no spin–orbit coupling. Such an energy holds a constant of the PAW file, so only its shift is given, from a reference in the same supercell. Our own code aligns each cell with the perfect one by its far atoms' core levels, and takes out the potential of a charged defect's images, as Kumagai and Oba's point charges (Phys. Rev. B 89, 195205) in the crystal's calculated static permittivity. Bader charges are from critic2, with the smooth valence density summed in the whole density's basins, so they can differ from all-electron ones. The warm-ups start from neutral atoms' density, which in a charged cell draws a harmless warning from VASP's mixer (BRMIX).", "definitions": "A positive shift is to a higher binding energy. It's that between two peaks of one sample, with one Fermi level, in the limit of few defects. A defect that moves the Fermi level also moves all the peaks together, which isn't counted. A charged defect's own potential is counted, with no screening by free carriers or by a nearby defect of the other sign. The initial-state part is from the Kohn–Sham core level in the ground state, and the screening part is the rest, which is negative where the electrons screen the hole better than at the reference. The final state is the one that an SCF with a closed shell reached, and there are no satellites, widths or intensities. Few atoms lie beside a dilute defect, so a shift doesn't show that its peak could be seen. A small v is a vacancy.", "lab_check": "This method missed its lab check, whose mark was a mean miss of 25%. On 36 shifts of a host's atom with one or two known bonds changed, r²SCAN's mean miss was 0.63 eV, or 56% of the measured shifts' mean size (59% in HSE06 and 52% in PBEsol). Of the 34 that were measured at 0.3 eV or more, it gave 33 the right sign and 1 almost no shift, but it gave the smaller shift of Si–H in silicon the wrong sign. All are lines of O, C, Si, Ge or As, so no metal's line was checked, and none was measured at a lone defect in a bulk crystal. They are of the same bond at a surface, at an interface or in a film, where its strain, screening and charge differ. Our shift was too large in 13 of the 14 where our defect was charged (mostly O–H), and too small in 15 of the 22 where it was neutral. On 6 shifts between two forms of a guest, mostly in heavily doped or implanted samples, r²SCAN's mean miss was 2.55 eV (89%), with every sign right. Most of that miss is from two shifts in SiO₂ between forms of opposite charge, which it made about 2.5 times too large.", "known_error": "In our tests in r²SCAN, a cell about twice as large moved 35 shifts at 16 charged defects by a mean 0.02 eV (1.5% of their mean size) and at most 0.08, and 12 shifts at 6 neutral ones by a mean 0.04 eV (6%) and at most 0.15, at a deep defect in silicon. A cutoff of 600 eV with harder PAW files for the light elements moved 20 shifts by a mean 0.01 eV (0.7%). Like atoms' core levels in the perfect cells differ by up to 0.04 eV, and mostly by under 0.01, so a shift of under 0.1 eV means little. Searching 47 defects again, with three times the random moves, found a state that was over 0.1 eV lower at 5 of their 154 stable charges (3%), all in oxides.", "notes": ["Tc's own line isn't given, as this defect is the reference for Tc's other forms in this crystal.", "With one k-point, atoms that should be alike beside a deep defect in silicon can differ in their places and shifts, and the most shifted of them is the one given. This host's narrow gap probably gives it the same error.", "This PAW file for As freezes the shallow 3d shell that holds the hole, which can put its shifts off, above all beside O or F. "], "lines": [{"line": "As 3d", "atom": "As5", "which": "the As whose bonds the defect changes most, or one of several such, which is on or near a site of its own, 2.4 Å from the nearest part of the defect", "neighbours_in_r²SCAN": "1 Tc at 2.40 Å, 1 Ga at 2.50 Å and 2 In at 2.65 Å", "Bader_charge_in_r²SCAN_e": -0.59, "against": "the line of As in the perfect crystal", "shift_eV": {"r²SCAN": -0.1, "HSE06": -0.11, "PBEsol": -0.11}, "agreement_between_methods": "The three methods don't settle the sign, as at least one is within 0.1 eV of zero. They span 0.01 eV, or 9% of their mean size.", "parts_in_r²SCAN_eV": {"initial_state": -0.03, "screening": -0.07}, "alignment_and_images_included_in_r²SCAN_eV": 0.0, "reference_sites_in_r²SCAN": [{"neighbours": "2 Ga at 2.48 Å and 2 In at 2.63 Å", "Bader_charge_e": -0.69}]}, {"line": "Ga 2p", "atom": "Ga7", "which": "of the Ga at and around the defect, the one with the largest initial-state shift, which is on or near a site of its own, 4.1 Å from the nearest part of the defect", "neighbours_in_r²SCAN": "4 As at 2.48 to 2.50 Å", "Bader_charge_in_r²SCAN_e": 0.66, "against": "the line of Ga in the perfect crystal", "shift_eV": {"r²SCAN": -0.12, "HSE06": -0.09, "PBEsol": -0.14}, "agreement_between_methods": "The three methods don't settle the sign, as at least one is within 0.1 eV of zero. They span 0.05 eV, or 43% of their mean size.", "parts_in_r²SCAN_eV": {"initial_state": -0.05, "screening": -0.07}, "alignment_and_images_included_in_r²SCAN_eV": 0.0, "reference_sites_in_r²SCAN": [{"neighbours": "4 As at 2.48 Å", "Bader_charge_e": 0.68}]}], "structure_in_r²SCAN": {"shape": "One Tc lies on a 4-fold site of Ga, with 4 As at 2.40 Å.", "largest_force_eV_per_Å": 0.01, "triplet_above_the_closed_shell_at_this_structure_and_k_point_eV": 0.42, "nearest_and_most_shifted_atoms": {"columns": "atom, x, y and z (Å from the defect's middle), Bader charge (e), and initial-state shift (eV; As 3d, Ga 2p and In 3d) from its own site in the perfect crystal, or for one of the defect's own atoms from its reference. The initial-state shifts of Ga and In are rough here, with the d shell frozen, which has moved them by up to 0.6 eV, or more than their size", "rows": ["Tc1 0.000 0.000 0.000 +0.36 –", "As2 2.013 0.010 -1.306 -0.58 -0.02", "As3 -2.013 0.011 -1.307 -0.58 -0.02", "As4 0.000 -2.005 1.320 -0.58 -0.02", "As5 0.001 2.010 1.315 -0.59 -0.03", "Ga6 0.000 -4.137 0.008 +0.66 -0.05", "Ga7 -4.142 0.006 0.009 +0.66 -0.06", "Ga8 4.142 0.006 0.009 +0.66 -0.06", "Ga9 0.000 4.145 0.007 +0.66 -0.06", "In10 -2.072 -2.063 -2.947 +0.69 -0.03", "In11 2.073 -2.063 -2.947 +0.69 -0.03", "In12 -2.072 -2.059 2.960 +0.69 -0.04", "In13 2.073 -2.059 2.960 +0.69 -0.04", "In14 2.072 2.084 -2.946 +0.69 -0.04", "In15 -2.071 2.084 -2.946 +0.69 -0.04", "In16 -2.071 2.081 2.958 +0.69 -0.04"]}, "primitive_cell_Å": ["4.1530 0.0000 0.0000", "0.0000 4.1530 0.0000", "0.0000 0.0000 5.9224"], "supercell_matrix": [[3, -3, 0], [3, 3, 0], [0, 0, 3]], "nearest_image_Å": 17.6}, "run_times": ["r²SCAN relaxation in VASP, with core levels and a triplet's single point (216 atoms): 2,145 s on 16 vCPUs (Intel Xeon).", "r²SCAN relaxation of the perfect cell in VASP, with core levels (216 atoms): 1,506 s on 16 vCPUs (AMD EPYC).", "r²SCAN single point in VASP, and its Bader charges in critic2, 2 runs (216 atoms): 931 to 1,150 s each on 16 vCPUs (Intel Xeon).", "r²SCAN single points without a core hole and with each, in VASP, from a semilocal warm-up, 4 runs (216 atoms): 770 to 1,178 s each on 16 vCPUs (AMD EPYC).", "HSE06 single point without a core hole, in VASP, from a semilocal warm-up, 4 runs (216 atoms): 2,543 to 3,717 s each on 16 vCPUs (AMD EPYC, Intel Xeon).", "HSE06 single point with a core hole, in VASP, from a semilocal warm-up, 4 runs (216 atoms): 2,439 to 3,450 s each on 16 vCPUs (AMD EPYC, Intel Xeon).", "PBEsol single points without a core hole and with each, in VASP, from a semilocal warm-up, 4 runs (216 atoms): 593 to 1,661 s each on 16 vCPUs (AMD EPYC, Intel Xeon).", "PBEsol single point without a core hole, in VASP, from a semilocal warm-up (216 atoms): 262 s on 16 vCPUs (AMD EPYC)."]}